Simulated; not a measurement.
{"formula": "LaMgAgSn2", "space_group": "I-4m2", "property": "relaxed structure and formation energy", "method": {"name": "r²SCAN", "program": "dft", "known_error": "On alloys and other crystals with few anions or none in our tests, it missed measured formation enthalpies by 0.05 eV per atom and volumes by 1.5% on average. Its competing phases and elements may have used any of our builds. Put on one zero, their energies agreed within 0.13 meV per atom in nine of ten, but about one magnetic run in fifty ended in another state."}, "notes": ["A learned potential took the relaxation's first steps, and DFT finished it. No distortion of lower symmetry was looked for, except any that an order of spins or orbitals brings, so the crystal may be unstable against one.", "The values with spin–orbit coupling rest on a further run, with no atom moved. All the others leave it out.", "The hull is built from a list of measured and predicted phases of these elements, in the same method. Most of those were relaxed by a learned potential and then loosely by DFT, which in a few left the potential's cell as it was.", "In our tests the cohesive energies of 22 transition metals missed by 0.4 eV per atom on average, and a compound carries its elements' errors in proportion.", "The states at the Fermi level are averaged over about 0.1 eV.", "The formation energy is relative to double hcp La, hcp Mg, fcc Ag and grey Sn.", "Our list of phases has no other structure of this formula, so none was compared.", "r²SCAN puts grey tin, the reference for Sn, about 0.1 eV per atom too far below white tin, the metal (against the real difference in Mehl et al., arXiv:2010.07168). So a metal's formation energy can be about 0.1 eV too high for each Sn atom, as our fit to measured intermetallics also finds, with a wide scatter. That changes its energy above the hull only where elemental Sn is a competing phase."], "values": {"formation_energy_eV_per_atom": -0.502, "energy_above_hull_meV_per_atom": 41, "cohesive_energy_eV_per_atom": 3.51, "band_gap_eV": 0.0, "states_at_fermi_level_per_eV_per_atom": 0.64, "unenhanced_sommerfeld_coefficient_mJ_per_K2_per_mol_of_atoms": 1.51, "density_g_per_cm3": 6.61, "volume_Å3_per_atom": 25.55, "magnetic_order": "none", "formation_energy_with_spin_orbit_eV_per_atom": -0.504, "band_gap_with_spin_orbit_eV": 0.0, "states_at_fermi_level_with_spin_orbit_per_eV_per_atom": 0.6, "dimensions_of_bonding": 3, "is_polar": false, "nearest_neighbours_Å": {"Sn–Sn": 2.81, "Ag–Sn": 2.83, "Mg–Sn": 2.83, "La–Sn": 3.51}, "neighbours": {"La": "8 Sn at 3.51 Å, 4 Mg at 3.84 Å and 4 Ag at 3.84 Å", "Mg": "4 Sn at 2.83 Å, 4 Ag at 3.21 Å and 4 La at 3.84 Å", "Ag": "4 Sn at 2.83 Å, 4 Mg at 3.21 Å and 4 La at 3.84 Å", "Sn": "1 Sn at 2.81 Å, 2 Mg at 2.83 Å, 2 Ag at 2.83 Å and 4 La at 3.51 Å"}, "lowest_mixture_of_other_formulas": [{"formula": "La3Ag4Sn4", "space_group": "Immm", "share_of_atoms": 0.55, "formation_energy_eV_per_atom": -0.645, "structure_is_from": "the Materials Project"}, {"formula": "La2Mg3Sn6", "space_group": "Cmcm", "share_of_atoms": 0.225, "formation_energy_eV_per_atom": -0.512, "structure_is_by_analogy": true}, {"formula": "Mg2Sn", "space_group": "Fm-3m", "share_of_atoms": 0.191, "formation_energy_eV_per_atom": -0.26, "structure_is_from": "the Materials Project"}, {"formula": "La4Mg5Sn6", "space_group": "Cmc2_1", "share_of_atoms": 0.034, "formation_energy_eV_per_atom": -0.69, "structure_is_from": "Alexandria"}], "energy_above_that_mixture_meV_per_atom": 41}, "structure": {"cell": {"a": 4.544, "c": 12.374}, "sites": [["La", "2a", 0, 0, 0], ["Mg", "2c", 0, 0.5, 0.25], ["Ag", "2d", 0, 0.5, 0.75], ["Sn", "4e", 0, 0, 0.3863]], "relaxed_in": "r²SCAN", "before_relaxation": {"source": "a calculated one from the Alexandria database", "space_group": "I-4m2", "cell": {"a": 4.523, "c": 12.635}, "sites": [["La", "2a", 0, 0, 0], ["Mg", "2c", 0, 0.5, 0.25], ["Ag", "2d", 0, 0.5, 0.75], ["Sn", "4e", 0, 0, 0.3876]]}}, "notes_on_the_results": {"notes": ["No lower state came from starting with parallel or opposed spins."]}, "run_times": {"relaxation_and_ground_state": ["The learned potential PET-MAD, first guess at the structure, which DFT may not use (5 atoms): 14 s on 4 vCPUs (AMD EPYC).", "r²SCAN single point, 10 runs: from 7 s (5 atoms, 243 k-points, light settings) to 28 s (10 atoms, 128 k-points, spin-polarised, light settings) on 4 vCPUs (AMD EPYC), summing to 2.2 min.", "r²SCAN single point (10 atoms, 144 k-points, spin-polarised, light settings): 14 s on 16 vCPUs (AMD EPYC).", "r²SCAN relaxation (5 atoms, 288 k-points, 4 steps): 15 s on 4 vCPUs (AMD EPYC).", "r²SCAN relaxation (5 atoms, 800 k-points, 5 steps): 11 s on 16 vCPUs (AMD EPYC).", "r²SCAN single point with band energies (5 atoms, 400 k-points, bands at 153 k-points): 23 s on 4 vCPUs (AMD EPYC).", "r²SCAN single point with density of states (5 atoms, 147 k-points, 1,176-point k-mesh for the density of states): 17 s on 4 vCPUs (AMD EPYC).", "r²SCAN+SOC single point with density of states (5 atoms, 147 k-points, 1,176-point k-mesh for the density of states): 14 s on 16 vCPUs (AMD EPYC).", "Together these used 24 vCPU-minutes."]}}